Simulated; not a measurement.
{"material": "amorphous Sn₆₇Al₃₃ oxide", "family": "amorphous oxide semiconductors", "design": {"base": "Sn", "second": "Al", "second_percent": 33, "third": null, "third_percent": 0, "fourth": null, "fourth_percent": 0}, "nominal_atomic_percent": {"Al": 11.64, "O": 64.73, "Sn": 23.63}, "method": "One cell of this glass, which learned potentials quenched from the melt and DFT then relaxed. One cell's values scatter about the glass's. Springs kept the hot anions from pairing. So fast a quench leaves more disorder than a real glass has, and the composition may really crystallise or unmix. VASP then calculated the cells in r²SCAN+rVV10 at one k-point, without spin. A cell counts as relaxed if no force is over 0.15 eV/Å. A learned potential proposes how the ions follow a strain or a field, and directions in which it slides are pinned. That can leave one cell's modulus a fifth too high. The moduli are Voigt's averages, an upper bound. Neighbours are counted within 1.32 times the cation's usual distance to its three nearest anions, and their means are over the cations. The mean bond length averages each kind of bond's median. The formation energy is from the elements' crystals and molecules, whose runs had their own cutoff and k-meshes, with no correction. The electrons' responses are plain r²SCAN's. The spectrum is of independent electrons on a finer mesh, with the empty bands raised by HSE06's shift. Tauc's line is fitted where α is 30,000 to 200,000 per cm, and no gap is given where it ends well below the cells' lowest transitions. The index is at 633 nm, from ε∞ in a finite field, with that spectrum's dispersion.", "check_against_measurements": {"summary": "Against measurements on dense films and bulk glasses of oxides and oxynitrides, this method's mean error, and its root-mean-square error in a change, were: density 1% low and 5% (45 cases); Young's modulus 18% low and 21% (29 cases); index 1% high and 3% (34 cases); dielectric constant κ 3% low and 37% (76 cases); Tauc gap 13% low and 23% (31 cases, and 1 with no value). Over amorphous materials of all sorts, they were 1% high and 2% for 50 bond lengths, and 1% high and 13% for 53 coordination numbers. No formation energy or thermal conductivity was compared.", "properties": {"density": {"bar": "met", "least_change_taken_as_resolved": "12%"}, "Young's modulus": {"bar": "missed, with an error in a change of 21% (23% among films), against a bar of 11% and 64% for predicting no change", "least_change_taken_as_resolved": "26%"}, "refractive index": {"bar": "missed, with an error in a change of 4.1% among films, against a bar of 3.5% and 19% for predicting no change", "least_change_taken_as_resolved": "7%"}, "dielectric constant κ": {"bar": "missed, with an error in a change of 37% (45% among films), against a bar of 15% and 90% for predicting no change", "least_change_taken_as_resolved": "57%"}, "mean bond length": {"bar": "missed, with an error in a change of 2.7% among films, against a bar of 2% and 22% for predicting no change", "least_change_taken_as_resolved": "4%"}, "mean coordination number": {"bar": "missed, with an error in a change of 13% (15% among films), against a bar of 10% and 69% for predicting no change", "least_change_taken_as_resolved": "17%"}}}, "atoms_in_the_cell": {"Al": 12, "O": 66, "Sn": 24}, "density_g_per_cm3": 5.72, "youngs_modulus_gpa": 145.862, "mean_coordination": 5.528, "mean_bond_length_angstrom": 2.002, "formation_energy_ev_per_atom": -2.162, "bulk_modulus_gpa": 135.019, "shear_modulus_gpa": 55.253, "failures": [], "structure_from_the_learned_potential": {"cubic_cell_side_angstrom": 10.719, "positions_angstrom": {"Al": [[3.177, 4.602, 2.421], [0.093, 9.238, 7.804], [0.744, 4.249, 5.886], [3.36, 9.655, 4.665], [5.747, 5.601, 4.097], [9.094, 7.746, 10.075], [9.695, 1.066, 7.012], [2.995, 9.986, 0.464], [9.472, 3.531, 0.56], [5.792, 0.973, 6.237], [8.0, 5.917, 2.192], [3.322, 4.467, 6.636]], "O": [[6.72, 4.642, 2.66], [2.33, 3.291, 10.581], [5.203, 7.134, 5.003], [1.957, 8.962, 1.53], [2.507, 1.943, 8.331], [2.308, 3.269, 5.828], [10.69, 1.078, 8.657], [6.113, 2.345, 7.373], [5.004, 2.921, 10.249], [2.384, 8.728, 9.881], [3.976, 5.751, 3.442], [2.531, 6.238, 9.321], [7.759, 3.294, 0.182], [8.737, 1.023, 5.292], [3.01, 6.246, 6.748], [5.705, 1.748, 4.713], [8.875, 6.625, 8.643], [7.475, 9.889, 3.393], [4.781, 8.534, 8.41], [8.52, 0.866, 10.531], [2.163, 8.493, 4.126], [9.459, 4.733, 1.788], [0.792, 0.833, 2.993], [3.001, 5.637, 1.012], [6.98, 9.635, 0.939], [4.218, 4.106, 8.102], [8.112, 6.662, 0.53], [10.701, 2.246, 0.496], [0.37, 1.551, 5.995], [4.58, 8.77, 0.87], [4.119, 0.008, 10.021], [1.673, 9.961, 7.337], [9.474, 10.008, 6.982], [4.272, 3.236, 2.316], [10.038, 9.179, 9.452], [10.174, 4.156, 9.707], [7.805, 7.917, 5.95], [1.383, 5.61, 4.721], [8.926, 2.006, 2.529], [7.227, 4.29, 8.626], [1.179, 4.314, 7.758], [3.719, 8.711, 6.13], [6.214, 1.475, 1.858], [0.752, 7.585, 7.652], [7.239, 8.237, 9.447], [10.38, 3.72, 4.512], [6.666, 6.986, 2.94], [1.607, 3.779, 2.546], [5.547, 5.388, 0.003], [6.528, 10.054, 6.22], [4.231, 0.668, 7.033], [9.169, 6.305, 3.637], [0.735, 6.941, 2.246], [6.084, 6.345, 7.634], [10.12, 9.076, 4.45], [4.744, 9.827, 3.584], [3.338, 0.733, 1.812], [2.966, 0.619, 4.676], [10.085, 5.345, 6.556], [0.015, 6.834, 10.351], [4.75, 4.51, 5.532], [8.773, 2.374, 7.626], [1.601, 0.435, 0.1], [9.821, 9.855, 1.499], [6.33, 0.615, 9.098], [7.161, 5.056, 5.313]], "Sn": [[6.997, 6.145, 9.485], [4.646, 1.241, 3.205], [10.384, 0.135, 10.482], [0.151, 5.217, 3.116], [6.032, 3.431, 1.238], [8.703, 6.235, 5.545], [8.379, 9.747, 5.216], [8.01, 0.411, 1.804], [6.131, 4.356, 6.959], [0.494, 9.011, 2.855], [3.067, 6.851, 4.867], [2.774, 8.101, 7.993], [5.949, 8.728, 2.423], [2.283, 1.145, 6.488], [3.743, 4.73, 9.987], [4.452, 1.574, 8.854], [1.746, 1.942, 1.517], [0.013, 5.838, 8.536], [10.148, 1.782, 4.089], [0.902, 2.806, 9.211], [7.565, 2.238, 9.112], [1.82, 7.196, 0.411], [5.772, 9.511, 9.993], [5.775, 8.144, 6.655]]}}, "structure_relaxed_by_dft": {"cubic_cell_side_angstrom": 10.708, "positions_angstrom": {"Al": [[3.174, 4.599, 2.425], [0.094, 9.232, 7.797], [0.748, 4.239, 5.88], [3.357, 9.647, 4.657], [5.746, 5.595, 4.088], [9.083, 7.74, 10.064], [9.683, 1.068, 7.009], [2.987, 9.981, 0.461], [9.461, 3.543, 0.548], [5.788, 0.975, 6.224], [7.996, 5.91, 2.187], [3.319, 4.465, 6.636]], "O": [[6.711, 4.633, 2.661], [2.322, 3.291, 10.566], [5.207, 7.137, 4.99], [1.96, 8.952, 1.528], [2.503, 1.929, 8.33], [2.312, 3.263, 5.822], [10.678, 1.07, 8.642], [6.116, 2.343, 7.354], [4.998, 2.911, 10.25], [2.373, 8.722, 9.862], [3.981, 5.756, 3.427], [2.522, 6.226, 9.308], [7.751, 3.293, 0.187], [8.713, 1.024, 5.301], [3.014, 6.248, 6.745], [5.698, 1.751, 4.7], [8.868, 6.616, 8.625], [7.466, 9.861, 3.396], [4.777, 8.527, 8.402], [8.504, 0.865, 10.523], [2.159, 8.485, 4.118], [9.446, 4.727, 1.792], [0.78, 0.831, 2.995], [2.997, 5.629, 1.014], [6.963, 9.619, 0.94], [4.22, 4.09, 8.096], [8.106, 6.644, 0.526], [10.683, 2.255, 0.493], [0.367, 1.557, 5.992], [4.568, 8.748, 0.866], [4.12, 0.016, 10.021], [1.669, 9.951, 7.318], [9.46, 9.998, 6.978], [4.265, 3.229, 2.324], [10.027, 9.166, 9.44], [10.161, 4.157, 9.688], [7.798, 7.906, 5.952], [1.391, 5.607, 4.721], [8.91, 1.992, 2.531], [7.223, 4.288, 8.621], [1.189, 4.306, 7.748], [3.71, 8.705, 6.12], [6.206, 1.461, 1.858], [0.746, 7.578, 7.636], [7.234, 8.229, 9.434], [10.371, 3.718, 4.505], [6.671, 6.974, 2.938], [1.603, 3.777, 2.542], [5.537, 5.391, 10.697], [6.513, 10.043, 6.211], [4.229, 0.673, 7.023], [9.16, 6.302, 3.641], [0.731, 6.935, 2.242], [6.069, 6.335, 7.622], [10.11, 9.076, 4.45], [4.734, 9.817, 3.569], [3.325, 0.735, 1.805], [2.966, 0.624, 4.667], [10.082, 5.332, 6.552], [0.019, 6.829, 10.339], [4.744, 4.518, 5.521], [8.775, 2.385, 7.628], [1.59, 0.437, 0.102], [9.807, 9.827, 1.495], [6.332, 0.609, 9.073], [7.16, 5.043, 5.303]], "Sn": [[6.992, 6.142, 9.467], [4.633, 1.239, 3.2], [10.364, 0.134, 10.471], [0.153, 5.216, 3.116], [6.029, 3.414, 1.244], [8.697, 6.225, 5.549], [8.365, 9.733, 5.217], [8.002, 0.396, 1.806], [6.129, 4.347, 6.947], [0.494, 8.993, 2.852], [3.075, 6.845, 4.858], [2.77, 8.094, 7.979], [5.937, 8.706, 2.423], [2.28, 1.141, 6.482], [3.737, 4.724, 9.976], [4.448, 1.571, 8.845], [1.733, 1.942, 1.522], [0.022, 5.832, 8.528], [10.12, 1.782, 4.094], [0.9, 2.798, 9.196], [7.555, 2.242, 9.106], [1.826, 7.191, 0.411], [5.768, 9.504, 9.979], [5.771, 8.135, 6.65]]}}, "run_times": ["melt and quench on the learned potential PET-MAD-S 1.6 (with VASP's single points, to correct its pressure), 6 runs (102 atoms): 2,286 to 4,999 s each on 16 vCPUs (AMD EPYC, Intel Xeon).", "r²SCAN+rVV10 relaxation in VASP, 6 runs (102 atoms): 350 to 954 s each on 16 vCPUs (AMD EPYC).", "r²SCAN response to a field in VASP, 4 runs (102 atoms): 1,038 to 2,095 s each on 16 vCPUs (AMD EPYC, Intel Xeon).", "r²SCAN+rVV10 force constants in VASP, 4 runs (102 atoms): 686 to 1,490 s each on 16 vCPUs (AMD EPYC, Intel Xeon).", "r²SCAN+rVV10 elastic constants in VASP, 6 runs (102 atoms): 800 to 1,755 s each on 16 vCPUs (AMD EPYC, Intel Xeon).", "HSE06 levels in VASP, 4 runs (102 atoms): 203 to 371 s each on 16 vCPUs (AMD EPYC).", "r²SCAN optical spectrum in VASP, 4 runs (102 atoms): 983 to 1,701 s each on 16 vCPUs (AMD EPYC, Intel Xeon)."]}